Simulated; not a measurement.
{"formula": "BeZnGe2As4", "space_group": "I-4", "property": "core-level shift in X-ray photoemission", "of": {"line": "As 3d", "reference": "arsenic, in space group 166"}, "method": {"name": "r²SCAN without spin–orbit coupling, with a core electron taken out of one atom in a supercell of 64 atoms, and the valence electrons relaxed (ΔSCF). Our own script subtracts the reference crystal's result", "program": "VASP 6.6.1, with our DFT code and pydefect 0.10.1 for a charged supercell's images", "known_error": "In our tests on 31 lines of mostly covalent crystals with a gap and no oxygen or halogen, it missed the measured shifts by 0.3 eV on average, usually too high, and by about 0.9 in diamond, AlN and ZnS, while in ionic oxides most shifts were about 1 eV too high."}, "notes": ["The hole leaves the supercell charged. The screening part includes a correction of +0.15 eV for its periodic images, with the electrons' permittivity of 12.1 to 12.3 that our DFT code gives in r²SCAN.", "Counted from the valence band's top, as the known error's measurements of such crystals are too, a shift tells as much of that top as of the atom's charge. Counted from the Fermi level, as most spectra are, the line would lie higher by up to that top's real distance from the conduction band. The top is r²SCAN's, whose error differs between kinds of state, so a small shift between two crystals with unlike tops may be the functional's.", "A positive shift is a higher binding energy than the reference's. The initial-state part is from the level's depth in the ground state, and the screening part is positive where the hole is screened less well than in the reference. Satellites, vibrations and surfaces are left out.", "The level's depth is from the crystal's own cell, and the screening part from two runs of the supercell with the same settings, with the hole and without. There the hole's atom is a species of its own, and the others may have softer PAW files.", "The reference was calculated at its measured structure."], "caution": "Some of these results are doubtful; see the notes after them.", "structure": {"cell": {"a": 5.53, "c": 11.049}, "sites": [["Be", "2a", 0, 0, 0], ["Zn", "2c", 0, 0.5, 0.25], ["Ge", "2b", 0, 0, 0.5], ["Ge", "2d", 0, 0.5, 0.75], ["As", "8g", 0.2363, 0.2369, 0.12]], "relaxed_in": "r²SCAN", "starting_structure": "a calculated one from the Open Quantum Materials Database"}, "values": {"binding_energy_from_the_valence_band_top_eV": 40.71, "binding_energy_shift_eV": -0.99, "initial_state_part_eV": -1.28, "screening_part_eV": 0.29, "counted_from": "the valence band's top", "reference_counted_from": "the Fermi level"}, "ground_state": {"method": "r²SCAN", "program": "our DFT code", "energy_above_hull_meV_per_atom": 9, "magnetic_order": "none"}, "notes_on_the_results": {"notes": ["In the supercell of the reference, arsenic, the hole raises the Fermi level by 0.2 eV, so these energies may all be too low by up to that much.", "The remaining notes are on the crystal's structure and ground state.", "At its size, the gap in r²SCAN is typically 20 to 40% too narrow, by our tests, and can be under half the real one."]}, "run_times": {"this_property": ["Our DFT code, r²SCAN DFPT permittivity and Born charges with their ground state (8 atoms, 200 k-points, 10×10×10 k-mesh for the density and further k-points of its own for the field's response): 89 s on 16 vCPUs (AMD EPYC).", "pydefect, image-charge correction: 1 s on 4 vCPUs (Intel Xeon).", "Its runs, timed or not, include those on its reference."]}}